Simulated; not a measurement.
{"formula": "Cs3Bi2I6Cl3", "space_group": "P-3m1", "property": "relaxed structure and ground state", "method": {"name": "SCAN", "program": "VASP 6.6.1", "in_general": "The crystal is relaxed with density functional theory in VASP, a plane-wave PAW code, using SCAN, a meta-GGA functional, with spin. DFT starts from a learned potential's guess (PET-MAD or PET-OMat) where that lies near the starting structure, and from the starting structure too where the guess goes far. A few collinear magnetic orders are tried wherever a moment survives, and the relaxation keeps the starting symmetry unless such an order lowers it. All this is at 0 K, for perfectly ordered crystals, without zero-point energy, spin–orbit coupling, a Hubbard U or long-range dispersion forces. VASP gives the energies, forces and stresses, and our own optimiser moves the atoms and the cell, with the stress corrected for the finite cutoff.", "caveats": ["Spin–orbit coupling, which is left out, may narrow this gap. In our tests on 266 insulators with bismuth, pooled over methods from PBE and r²SCAN to hybrids and G₀W₀, it took 0.45 eV off the gap in the median, and up to 1.7."]}, "values": {"volume_Å3_per_atom": 42.88, "density_g_per_cm3": 4.66, "formation_energy_eV_per_atom": -1.242, "band_gap_eV": 2.2, "least_direct_gap_eV": 2.23, "magnetic_order": "none"}, "structure": {"cell": {"a": 8.3, "c": 10.063}, "sites": [["Cs", "1a", 0, 0, 0], ["Cs", "2d", "1/3", "2/3", 0.3031], ["Bi", "2d", "1/3", "2/3", 0.8346], ["I", "6i", 0.1637, 0.8363, 0.6724], ["Cl", "3e", 0.5, 0, 0]], "relaxed_in": "SCAN", "starting_structure": "a calculated one, made by putting other elements into a structure from the Materials Project or the Crystallography Open Database and relaxing it with the learned potential PET-OMat", "before_relaxation": {"space_group": "P-3m1", "cell": {"a": 8.418, "c": 10.367}, "sites": [["Cs", "1a", 0, 0, 0], ["Cs", "2d", "1/3", "2/3", 0.3162], ["Bi", "2d", "1/3", "2/3", 0.8423], ["I", "6i", 0.1659, 0.8341, 0.679], ["Cl", "3e", 0.5, 0, 0]]}}, "notes_on_the_results": {"notes": ["Relaxed Cs₃Bi₂I₆Cl₃: space group P-3m1, 14 atoms in the primitive cell, 42.88 Å³ per atom, 4.66 g/cm³", "Neighbours: Cs1 has 6 I at 4.05 Å and 6 Cl at 4.15 Å [CsI₆Cl₆ cuboctahedron]. Cs2 has 3 Cl at 3.88 Å and 9 I (6 at 4.16 and 3 at 4.44 Å) [CsCl₃I₉ cuboctahedron]. Bi has 3 Cl at 2.92 Å and 3 I at 2.93 Å. I has 1 Bi at 2.93 Å and 4 Cs (1 at 4.05, 2 at 4.16 and 1 at 4.44 Å). Cl has 2 Bi at 2.92 Å (180° apart) and 4 Cs (2 at 3.88 and 2 at 4.15 Å).", "Formation energy: −1.242 eV per atom, from bcc Cs (space group Im-3m), rhombohedral Bi (space group R-3m), solid I₂ (space group Cmce) and Cl₂ molecules.", "Magnetism: no moments survive from a start with parallel spins.", "Band gap (SCAN): 2.20 eV, indirect, from a point near k = (0.11, 0.09, 0) to Γ. At their nearest, the two edges' k-points lie 0.16 Å⁻¹ apart. The least direct gap is 2.23 eV, at Γ. Spin–orbit coupling, which is left out, may narrow this gap. In our tests on 266 insulators with bismuth, pooled over methods from PBE and r²SCAN to hybrids and G₀W₀, it took 0.45 eV off the gap in the median, and up to 1.7. Here k is in the reciprocal axes of the conventional cell."]}, "run_times": {"this_calculation": ["The learned potential PET-MAD, first guess at the structure, which DFT may not use (14 atoms): 13 s on 4 vCPUs (Intel Xeon).", "VASP, SCAN single point (14 atoms, 18 k-points, spin-polarised, light settings): 6.4 min on 4 vCPUs (AMD EPYC).", "The learned potential PET-OMat, finite-difference Hessian to precondition DFT's relaxation, 2 runs (14 atoms): 9 to 18 s each on 4 vCPUs (Intel Xeon).", "VASP, SCAN relaxation, 2 runs (14 atoms): 4.6 min (36 k-points, 3 steps) and 9.6 min (18 k-points, 8 steps) on 16 vCPUs (Intel Xeon).", "VASP, SCAN single point with band energies (14 atoms, 18 k-points, bands at 75 k-points): 8.4 min on 16 vCPUs (Intel Xeon).", "Together these used 6.5 vCPU-hours."]}}